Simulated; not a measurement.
{"formula": "TiSnSe3", "space_group": "Pnma", "property": "relaxed structure and formation energy", "method": {"name": "r²SCAN+rVV10", "program": "dft", "known_error": "On crystals of molecules or chains in our tests, it missed measured formation enthalpies by 0.07 eV per atom and volumes by 3% on average. Its competing phases and elements may have used any of our builds. Put on one zero, their energies agreed within 0.13 meV per atom in nine of ten, but about one magnetic run in fifty ended in another state."}, "notes": ["A learned potential took the relaxation's first steps, and DFT finished it. No distortion of lower symmetry was looked for, except any that an order of spins or orbitals brings, so the crystal may be unstable against one.", "The values with spin–orbit coupling rest on a further run, with no atom moved. All the others leave it out.", "The hull is built from a list of measured and predicted phases of these elements, in the same method. Most of those were relaxed by a learned potential and then loosely by DFT, which in a few left the potential's cell as it was.", "In our tests the cohesive energies of 22 transition metals missed by 0.4 eV per atom on average, and a compound carries its elements' errors in proportion.", "A label such as Se1 counts that element's sites, in the structure's order.", "The formation energy is relative to ω-Ti (lower in r²SCAN+rVV10 than its usual form), grey Sn and trigonal Se.", "Our list of phases has no other structure of this formula, so none was compared."], "caution": "Some of these results are doubtful; see the notes after them.", "values": {"formation_energy_eV_per_atom": -0.959, "energy_above_hull_meV_per_atom": 15, "cohesive_energy_eV_per_atom": 4.26, "band_gap_eV": 0.23, "gap_is_direct": false, "least_direct_gap_eV": 0.27, "density_g_per_cm3": 5.45, "volume_Å3_per_atom": 24.59, "magnetic_order": "none", "formation_energy_with_spin_orbit_eV_per_atom": -0.955, "band_gap_with_spin_orbit_eV": 0.2, "least_direct_gap_with_spin_orbit_eV": 0.25, "dimensions_of_bonding": 1, "is_polar": false, "nearest_neighbours_Å": {"Ti–Se": 2.55, "Sn–Se": 2.7}, "neighbours": {"Ti": "6 Se at 2.55 to 2.59 Å [TiSe₆ octahedron, angles 86 to 95°]", "Sn": "4 Se (2 at 2.70, 1 at 2.79 and 1 at 3.22 Å) [SnSe₄, all to one side, with angles of 79, 87 and 160°; 2 more Se at 3.58 Å]", "Se1": "3 Ti (1 at 2.55 and 2 at 2.59 Å) and 1 Sn at 3.22 Å", "Se2": "2 Ti at 2.57 Å and 1 Sn at 2.79 Å", "Se3": "1 Ti at 2.56 Å and 2 Sn at 2.70 Å"}, "shortest_distances_of_other_pairs_Å": {"Ti–Ti": 3.71, "Sn–Sn": 3.71, "Ti–Sn": 3.73}, "lowest_mixture_of_other_formulas": [{"formula": "TiSe2", "space_group": "P-3m1", "share_of_atoms": 0.6, "formation_energy_eV_per_atom": -1.304, "structure_is_from": "the Materials Project"}, {"formula": "SnSe", "space_group": "Pnma", "share_of_atoms": 0.4, "formation_energy_eV_per_atom": -0.478, "structure_is_from": "the Materials Project"}], "energy_above_that_mixture_meV_per_atom": 15}, "structure": {"cell": {"a": 9.383, "b": 3.713, "c": 14.115}, "sites": [["Ti", "4c", 0.155, 0.25, 0.048], ["Sn", "4c", 0.0503, 0.25, 0.6663], ["Se", "4c", 0.0157, 0.25, 0.8932], ["Se", "4c", 0.1783, 0.25, 0.4879], ["Se", "4c", 0.2555, 0.25, 0.2164]], "relaxed_in": "r²SCAN+rVV10", "before_relaxation": {"source": "a calculated one from the Alexandria database", "space_group": "Pnma", "cell": {"a": 9.55, "b": 3.743, "c": 14.364}, "sites": [["Ti", "4c", 0.1519, 0.25, 0.0454], ["Sn", "4c", 0.0563, 0.25, 0.6611], ["Se", "4c", 0.0141, 0.25, 0.8934], ["Se", "4c", 0.1826, 0.25, 0.4851], ["Se", "4c", 0.2517, 0.25, 0.2124]]}}, "notes_on_the_results": {"notes": ["With a gap as narrow as this crystal's, r²SCAN+rVV10 can put the wrong valley lowest, as it does in Ge.", "Through its 6 Se, Ti shares edges with 4 Ti and 2 Sn, and corners with 3 Sn. Through its 4 Se, Sn shares edges with 2 Ti, and corners with 3 Ti and 2 Sn (Sn–Se–Sn 87°).", "The strongest bonds, judged by their lengths, form chains, and the shortest contact between those is Sn–Se at 3.22 Å.", "No moments survive from a start with parallel spins.", "The band gap is indirect, from a point near k = (0.23, 0, 0) to the zone-boundary point k = (0.5, 0, 0). At their nearest, the two edges' k-points lie 0.18 Å⁻¹ apart. The least direct gap lies at a point near k = (0.25, 0, 0). Here k is in the reciprocal axes of the conventional cell.", "Spin–orbit coupling changes the gap by at most a third, and on average narrows the direct gaps by under a third of the least one, so the bands are taken not to be inverted by it. Its band edges weren't searched for again with spin–orbit coupling, so its gap with that may be too wide.", "In r²SCAN+rVV10, a gap as narrow as this crystal's is often half the real one, or less."]}, "run_times": {"relaxation_and_ground_state": ["The learned potential PET-MAD, first guess at the structure, which DFT may not use (20 atoms): 23 s on 4 vCPUs (AMD EPYC).", "r²SCAN+rVV10 single point, 3 runs (20 atoms): from 15 s (36 k-points, light settings) to 24 s (20 k-points, spin-polarised) on 4 vCPUs (AMD EPYC), summing to 55 s.", "r²SCAN+rVV10 single point, 2 runs (20 atoms): 14 s (36 k-points, spin-polarised, light settings) and 15 s (96 k-points) on 16 vCPUs (AMD EPYC).", "r²SCAN+rVV10 relaxation, 2 runs (20 atoms): 19 s (84 k-points, 4 steps) and 23 s (32 k-points, 9 steps) on 16 vCPUs (AMD EPYC).", "r²SCAN+rVV10 single point with band energies, 2 runs (20 atoms, 60 k-points): 9 s (bands at 12 k-points) and 24 s (bands at 75 k-points) on 16 vCPUs (AMD EPYC).", "r²SCAN+rVV10+SOC single point with band energies (20 atoms, 36 k-points, bands at 14 k-points): 30 s on 16 vCPUs (AMD EPYC).", "Together these used 41 vCPU-minutes."]}}